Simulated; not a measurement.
{"step": "SiH3I* → SiH3* + I*", "face": "IrSi(011)", "about": "Part of a network of reactions for the thermal atomic layer deposition of IrSi on itself. The slab was cut from the crystal at rev-vdW-DF2's lattice (a = 5.556, b = 3.295, c = 6.265 Å), and is 7.4 Å thick, with its lowest 50% of atoms held and Si outermost. In rev-vdW-DF2 it had the lowest surface energy, by only 1 to 3%, of 38 endings of 9 low-index faces that aren't polar, each in its smallest cell, at chemical potentials midway between those of the film's equilibria with its two neighbouring solids. In rev-vdW-DF2's tests of this slab with Cl, CO and an adatom, a finer k-mesh than the energies' moved an energy of adsorption by up to 0.03 eV (1.6%), and more held layers by 0.07 eV (4.1%), where the percentages are of those energies' mean size.", "method": "Plane-wave PAW DFT in our DFT code. rev-vdW-DF2 made the structures and vibrations, from starts that learned potentials proposed, and r²SCAN+rVV10, optB88-vdW and RPBE are single points on those structures. optB88-vdW is close kin to rev-vdW-DF2, so their agreement shows little, and RPBE has no dispersion, so it binds large fragments too weakly. A star marks what is adsorbed. Each fragment is alone in its cell on a clean face, where a film that grows is crowded and rough. Energies are electronic, with no zero-point energy unless they say so. The slab is Ir48Si48, with its lowest 48 atoms held, in a cell of 1.57 nm² by 25 Å, with a dipole correction. Its k-mesh is 2×2 shifted for structures and 2×2 shifted for energies, which are extrapolated from a Gaussian smearing of 0.2 eV. Each energy had a search for lower electronic states. rev-vdW-DF2's also tested for a magnet, and the other methods have spin only where it found one. Wavenumbers are with the slab held still, so by the reduced mass the stretch of a bond to one of its atoms is too low, by up to about half where that atom is much the lighter. Reactants and products are each at their lowest found, and apart, from runs that aren't among those timed here. For a metal complex that any cycle doses, a whole silane, H2, O2, O3 and N2O, that is only among the forms in which it lands from the gas. Free molecules and solids were relaxed in rev-vdW-DF2 too, in cells and meshes of their own, and each method has one cutoff for them and the slab. Atoms count as bonded within 1.22 times the sum of their covalent radii plus 0.1 Å, and hollows of different stacking aren't told apart.", "search": "The learned potential PET-MAD began 18 scans and 40 guesses with the bonds half made, and refined the lowest, which it also tried at 24 other places. Another learned potential climbed from 32 copies of the lowest tops. DFT tried 3 of the lowest paths, and a lower one may exist. Moves between sites and conformers are taken to be faster than the step. One calculator jumped between all these structures, which is the likely cause of any warning on its trajectory's energy.", "known_errors": ["Against 15 barriers of small molecules on Ru, Rh, Ir and NiAl, derived from measurements (three are those of functionals that match molecular beams, one of them RPBE), the mean absolute error was 0.41 eV (46% of the mean size) in rev-vdW-DF2, 0.50 (55%) in r²SCAN+rVV10, 0.35 (39%) in optB88-vdW and 0.16 (18%) in RPBE. On average rev-vdW-DF2 put the 7 from the gas 0.56 eV (77%) too low, the 5 splittings on the surface 0.29 eV (31%) too low and the 3 recombinations 0.28 eV (22%) too high. In rev-vdW-DF2, 29 differences between them of over 0.2 eV (0.87 on average) were 58% off, and 86% had the right sign. So rev-vdW-DF2 missed our pass mark (0.2 eV and 25%, with differences under 50% off and 85% right in sign). RPBE met it. Trends between faces are barely tested. No measured case had a halogen, a precursor or a large ligand, or was on Mo or a silicide.", "A random 162 steps were searched again on PET-MAD alone, about three times as hard and from another seed. In rev-vdW-DF2 its top was over 0.1 eV lower (about 14% of a typical barrier) in 24, and that much higher in 11. Only 10 of the lower ones were converged saddles that lead to the products, and those were at most 0.5 eV lower.", "As a test of the program alone, VASP made r²SCAN+rVV10 single points on the same structures for 1099 steps of smaller fragments without spin. Its barriers differed from our DFT code's by a mean 0.004 eV (0.6% of their mean size), and by at most 0.03."], "outcome": "The top is a saddle that was converged on DFT's forces, with a negative curvature along its mode. DFT relaxations from its two sides gave the structures before and after it. Those could stop at 0.05 eV/Å, so either may be a shelf and no true minimum. The saddle's mode hardly changes the reacting Si–I distance, so it's mainly another motion, such as a turn, a slide or an approach to the slab.", "top_above_the_reactants_eV": {"rev-vdW-DF2": 0.04, "r²SCAN+rVV10": 0.03, "optB88-vdW": 0.05, "RPBE": 0.06, "range": "0.03 eV, of values near zero (0.02 eV without RPBE)"}, "top_above_the_free_molecule_eV": {"rev-vdW-DF2": -0.54, "r²SCAN+rVV10": -0.64, "optB88-vdW": -0.54, "RPBE": 0.24, "range": "0.88 eV, 180% of their mean size (0.10 eV without RPBE)", "signs": "differ, but only by RPBE's"}, "reaction_energy_eV": {"rev-vdW-DF2": -1.62, "r²SCAN+rVV10": -1.89, "optB88-vdW": -1.5, "RPBE": -1.57, "range": "0.39 eV, 24% of their mean size (0.39 eV without RPBE)", "signs": "agree"}, "rates": {"about": "By transition-state theory, at kT/h over the highest in free energy of the top and the two sides, with no tunnelling, diffusion or count of equivalent paths. Where two fragments meet, a constant is per site, and is to be multiplied by both coverages. The adsorbate's atoms vibrate harmonically on a rigid slab, with imaginary modes and those under 50 cm⁻¹ raised to that, which understates the entropy of what is loosely bound.", "°C": [200, 300, 400], "forward": {"rev-vdW-DF2_zero_point_change_to_the_top_eV": 0.0, "rev-vdW-DF2_prefactor_over_the_top_at_300_°C_per_s": "1.8e+12", "log10_rate_constant_per_s": {"rev-vdW-DF2": [11.8, 11.9, 11.9], "r²SCAN+rVV10": [11.9, 12.0, 12.0], "optB88-vdW": [11.7, 11.8, 11.9], "RPBE": [11.6, 11.7, 11.8], "range": [0.3, 0.3, 0.2], "range_without_RPBE": [0.2, 0.2, 0.1]}}, "backward": {"rev-vdW-DF2_zero_point_change_to_the_top_eV": 0.0, "rev-vdW-DF2_prefactor_over_the_top_at_300_°C_per_s": "1.6e+13", "log10_rate_constant_per_s": {"rev-vdW-DF2": [-4.5, -1.4, 0.8], "r²SCAN+rVV10": [-7.3, -3.7, -1.2], "optB88-vdW": [-3.3, -0.4, 1.6], "RPBE": [-4.2, -1.2, 1.0], "range": [4.0, 3.3, 2.8], "range_without_RPBE": [4.0, 3.3, 2.8]}}, "from_the_gas": {"about": "Of an ideal gas that is trapped at every collision, and then either leaves or takes this step, on 15 sites a nm².", "collisions_per_site_and_s_at_10_Pa": [6400.0, 5800.0, 5400.0], "log10_chance_per_collision": {"rev-vdW-DF2": [0.0, 0.0, -0.1], "r²SCAN+rVV10": [0.0, 0.0, 0.0], "optB88-vdW": [0.0, 0.0, -0.1], "RPBE": [-6.5, -5.9, -5.4], "range": [6.5, 5.9, 5.4], "range_without_RPBE": [0.0, 0.0, 0.1]}}}, "in_rev-vdW-DF2": {"apart": {"SiH3I*": "I to 1 Si", "I*": "I to 1 Si", "SiH3*": "Si to 2 Ir; H to 1 Ir"}, "along_the_path": {"before": {"eV_against_the_top_on_the_structures_mesh": 0.0, "parting_Si1–I5_Å": 2.5, "bonded": "I to 1 Si"}, "top": {"eV_against_the_top_on_the_structures_mesh": 0.0, "parting_Si1–I5_Å": 2.5, "bonded": "I to 1 Si"}, "after": {"eV_against_the_top_on_the_structures_mesh": -1.63, "parting_Si1–I5_Å": 4.12, "bonded": "Si to 2 Ir; H to 1 Ir; I to 1 Si"}}, "at_the_top": {"bonds_to_the_slab_Å": {"I5–Si(s)": [3.04]}, "own_bonds_Å": {"Si1–H2": 1.48, "Si1–H3": 1.53, "Si1–H4": 1.49, "Si1–I5": 2.5}, "bader_charge_e": 0.09, "bader_charges_e": {"Si1": 2.4, "H2": -0.63, "H3": -0.59, "H4": -0.63, "I5": -0.46}, "work_function_eV": {"clean": 4.95, "with_it": 4.57}, "largest_move_of_a_slab_atom_Å": 0.08, "wavenumbers_cm-1": "12 33 39 50 85 307 312 514 551 750 845 897 1854 2141 2207", "structure_Å": "Si1 0.00 0.00 2.52; H2 1.39 0.25 2.09; H3 -0.92 -0.57 1.44; H4 -0.07 -0.83 3.76; I5 -0.95 2.24 3.08; Si(s) -0.89 2.38 0.04"}}, "notes": ["SiH3I* is taken as it lands from the gas, with no full bond from its Si to the slab. A form with one may be much lower, and may be the one in which it lands on another face.", "In RPBE the reactant lies above the free molecule at this structure, so that method's rates here mean little."], "doubts": ["Some of these results are doubtful; see the notes after them."], "notes_on_the_results": {"doubts": ["On a rigid slab the saddle has no imaginary mode, so its lowest one is left out of the rates.", "On PET-MAD the molecule broke as it landed in 14 of 40 tries, so it probably also has a faster way to split than this one."]}, "run_times": ["a search for a fragment's poses with the learned potential PET-MAD (101 atoms): 479 s on 16 vCPUs (Intel Xeon).", "a search for a step's saddles with the learned potential PET-MAD (101 atoms): 1,433 s on 16 vCPUs (AMD EPYC).", "rev-vdW-DF2 search for a saddle and its ends in our DFT code, with the learned potential PET-MAD choosing the steps, 3 runs (101 atoms): 179 to 3,104 s each on 16 vCPUs (Intel Xeon).", "rev-vdW-DF2 relaxation of a slab in our DFT code (96 atoms): 55 s on 16 vCPUs (AMD EPYC).", "rev-vdW-DF2 single point on a slab in our DFT code, with a search for lower electronic states, 3 runs (96 to 101 atoms): 29 to 585 s each on 16 vCPUs (AMD EPYC, Intel Xeon).", "r²SCAN+rVV10 single point on a slab in our DFT code, with a search for lower electronic states, 2 runs (96 to 101 atoms): 116 to 136 s each on 16 vCPUs (AMD EPYC).", "optB88-vdW single point on a slab in our DFT code, with a search for lower electronic states, 2 runs (96 to 101 atoms): 31 to 249 s each on 16 vCPUs (AMD EPYC, Intel Xeon).", "RPBE single point on a slab in our DFT code, with a search for lower electronic states, 2 runs (96 to 101 atoms): 21 to 98 s each on 16 vCPUs (AMD EPYC, Intel Xeon).", "searches for saddles and their ends with a learned potential, and not DFT (101 atoms): 9 s on one shared H100.", "rev-vdW-DF2 relaxation of a held top in our DFT code, with the learned potential PET-MAD choosing the steps (101 atoms): 90 s on 16 vCPUs (AMD EPYC).", "rev-vdW-DF2 force constants of an adsorbate by finite differences in our DFT code (101 atoms): 730 s on 16 vCPUs (Intel Xeon)."]}